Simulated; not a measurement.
{"formula": "ScAl2Sn", "space_group": "I4/mmm", "property": "relaxed structure and formation energy", "method": {"name": "r²SCAN", "program": "dft", "known_error": "On alloys and other crystals with few anions or none in our tests, it missed measured formation enthalpies by 0.05 eV per atom and volumes by 1.5% on average. Its competing phases and elements may have used any of our builds. Put on one zero, their energies agreed within 0.13 meV per atom in nine of ten, but about one magnetic run in fifty ended in another state."}, "notes": ["A learned potential took the relaxation's first steps, and DFT finished it. No distortion of lower symmetry was looked for, except any that an order of spins or orbitals brings, so the crystal may be unstable against one.", "The values with spin–orbit coupling rest on a further run, with no atom moved. All the others leave it out.", "The hull is built from a list of measured and predicted phases of these elements, in the same method. Most of those were relaxed by a learned potential and then loosely by DFT, which in a few left the potential's cell as it was.", "In our tests the cohesive energies of 22 transition metals missed by 0.4 eV per atom on average, and a compound carries its elements' errors in proportion.", "The states at the Fermi level are averaged over about 0.1 eV.", "The formation energy is relative to hcp Sc (ferromagnetic in r²SCAN, unlike the real metal; the moments lower that metal by about 40 meV per Sc atom), fcc Al and grey Sn.", "Our list of phases has no other structure of this formula, so none was compared.", "r²SCAN puts grey tin, the reference for Sn, about 0.1 eV per atom too far below white tin, the metal (against the real difference in Mehl et al., arXiv:2010.07168). So a metal's formation energy can be about 0.1 eV too high for each Sn atom, as our fit to measured intermetallics also finds, with a wide scatter. That changes its energy above the hull only where elemental Sn is a competing phase."], "values": {"formation_energy_eV_per_atom": -0.343, "energy_above_hull_meV_per_atom": 96, "cohesive_energy_eV_per_atom": 3.96, "band_gap_eV": 0.0, "states_at_fermi_level_per_eV_per_atom": 0.31, "unenhanced_sommerfeld_coefficient_mJ_per_K2_per_mol_of_atoms": 0.73, "density_g_per_cm3": 4.68, "volume_Å3_per_atom": 19.32, "magnetic_order": "none", "formation_energy_with_spin_orbit_eV_per_atom": -0.342, "band_gap_with_spin_orbit_eV": 0.0, "states_at_fermi_level_with_spin_orbit_per_eV_per_atom": 0.32, "dimensions_of_bonding": 3, "is_polar": false, "nearest_neighbours_Å": {"Al–Al": 2.87, "Sc–Sn": 2.87}, "neighbours": {"Sc": "4 Sn at 2.87 Å and 8 Al at 3.10 Å [cuboctahedron]", "Al": "4 Al at 2.87 Å, 4 Sc at 3.10 Å and 4 Sn at 3.10 Å [cuboctahedron]", "Sn": "4 Sc at 2.87 Å and 8 Al at 3.10 Å [cuboctahedron]"}, "lowest_mixture_of_other_formulas": [{"formula": "ScAl3", "space_group": "Pm-3m", "share_of_atoms": 0.667, "formation_energy_eV_per_atom": -0.481, "structure_is_from": "the Materials Project"}, {"formula": "ScSn2", "space_group": "I4_1/amd", "share_of_atoms": 0.25, "formation_energy_eV_per_atom": -0.473, "structure_is_from": "the Materials Project"}, {"formula": "Sn", "share_of_atoms": 0.083}], "energy_above_that_mixture_meV_per_atom": 96}, "structure": {"cell": {"a": 4.066, "c": 9.35}, "sites": [["Sc", "2a", 0, 0, 0], ["Al", "4d", 0, 0.5, 0.25], ["Sn", "2b", 0, 0, 0.5]], "relaxed_in": "r²SCAN", "before_relaxation": {"source": "a calculated one from the Alexandria database", "space_group": "I4/mmm", "cell": {"a": 4.089, "c": 9.391}, "sites": [["Sc", "2a", 0, 0, 0], ["Al", "4d", 0, 0.5, 0.25], ["Sn", "2b", 0, 0, 0.5]]}}, "notes_on_the_results": {"notes": ["No lower state came from starting with parallel or opposed spins."]}, "run_times": {"relaxation_and_ground_state": ["The learned potential PET-MAD, first guess at the structure, which DFT may not use (4 atoms): 10 s on 4 vCPUs (AMD EPYC).", "r²SCAN single point, 9 runs: from 5 s (4 atoms, 400 k-points, light settings) to 10 s (8 atoms, 216 k-points, spin-polarised, light settings) on 4 vCPUs (Intel Xeon), summing to 59 s.", "r²SCAN single point (8 atoms, 256 k-points, spin-polarised, light settings): 4 s on 16 vCPUs (Intel Xeon).", "r²SCAN relaxation (4 atoms, 512 k-points, 5 steps): 8 s on 4 vCPUs (Intel Xeon).", "r²SCAN relaxation (4 atoms, 3,087 k-points, 5 steps): 7 s on 16 vCPUs (AMD EPYC).", "r²SCAN single point with band energies (4 atoms, 600 k-points, bands at 284 k-points): 11 s on 4 vCPUs (Intel Xeon).", "r²SCAN single point with density of states (4 atoms, 1,728 k-points): 13 s on 4 vCPUs (Intel Xeon).", "r²SCAN+SOC single point with density of states (4 atoms, 1,728 k-points): 7 s on 16 vCPUs (AMD EPYC).", "Together these used 12 vCPU-minutes."]}}